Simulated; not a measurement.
{"formula": "Cd2MnTe3", "space_group": "P3m1", "property": "effective masses", "method": {"name": "r²SCAN+rVV10 without spin–orbit coupling or phonons, as the bare bands' conductivity masses, averaged over each edge's carriers at 300 K", "program": "The DFT code and BoltzTraP2 26.3.1", "known_error": "We have no test on magnets, whose masses depend strongly on the functional."}, "notes": ["A carrier's mass is the harmonic mean over directions.", "The distance to the next band is the least at one k-point, among the states within 0.1 eV of the edge.", "The masses are averaged over magnetic domains.", "Spin–orbit coupling on its heavy atoms can change the masses markedly.", "The moments are held in their order, which a real crystal may have lost at 300 K. Another order, even of nearly the same energy, can halve or double a heavy mass.", "The remaining notes are on the crystal's structure and ground state.", "A non-collinear magnetic order, of which none was calculated, may be lower.", "Without a U, the gap in r²SCAN+rVV10 of a compound with moments on an open d shell can be several times too narrow.", "With spin–orbit coupling a gap in r²SCAN+rVV10 is usually too narrow, so it needn't be nearer the real one than the gap without.", "r²SCAN+rVV10 can choose the wrong magnetic order, or give one to a crystal that really has none."], "caution": "The crystal's structure or ground state is in some doubt; see the notes after the results.", "values": {"electron_mass_mₑ": 0.17, "electron_masses_by_direction_mₑ": {"in the ab plane": 0.15, "along c": 0.23}, "electron_density_of_states_mass_mₑ": 0.16, "effective_density_of_conduction_states_at_300_K_per_cm3": 1.6e+18, "distance_to_the_next_conduction_band_of_its_spin_eV": 0.48, "hole_mass_mₑ": 0.67, "hole_masses_by_direction_mₑ": {"in the ab plane": 0.52, "along c": 1.5}, "hole_density_of_states_mass_mₑ": 1.1, "effective_density_of_valence_states_at_300_K_per_cm3": 3e+19, "distance_to_the_next_valence_band_of_its_spin_eV": 0.01}, "structure": {"cell": {"a": 4.556, "c": 11.136}, "sites": [["Cd", "1a", 0, 0, 0], ["Cd", "1b", "1/3", "2/3", 0.3413], ["Mn", "1c", "2/3", "1/3", 0.6662], ["Te", "1a", 0, 0, 0.2528], ["Te", "1b", "1/3", "2/3", 0.595], ["Te", "1c", "2/3", "1/3", 0.9106]], "relaxed_in": "r²SCAN+rVV10", "starting_structure": "a calculated one from the Materials Project"}, "ground_state": {"method": "r²SCAN+rVV10", "program": "dft", "energy_above_hull_meV_per_atom": 15, "magnetic_order": "antiferromagnetic"}, "notes_on_the_results": {"notes": ["The magnetic cell is twice as large as the crystal's primitive cell. That folds the bands, so the next band can be the same one, brought from another wavevector.", "The remaining notes are on the crystal's structure and ground state.", "In its magnetic order, a distortion strains the crystal by up to 0.2%, which is averaged out in the structure that is given."]}, "run_times": {"this_property": ["r²SCAN+rVV10 single point with band energies, 6 runs (12 atoms, 96 k-points, spin-polarised): from 61 s (bands at 45 k-points) to 3.2 min (bands at 320 k-points) on 16 vCPUs (Intel Xeon), summing to 13 min.", "BoltzTraP2, band interpolation and Boltzmann transport (12 atoms, 12 bands, 760 irreducible k-points): 29 s on 4 vCPUs (AMD EPYC).", "Together these used 3.4 vCPU-hours."]}}